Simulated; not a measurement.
{"formula": "Na2AmF6", "space_group": "P-1", "property": "magnetic ground state among collinear orders", "method": {"name": "r²SCAN", "program": "dft", "known_error": "On compounds of Ce, Yb and the actinides in our tests, it told rightly whether a magnet has a net moment or is an antiferromagnet in 29 of 41, and gave moments to 30 of 43 that have no magnetic order."}, "notes": ["The moments are spins alone, and a site's is that within a sphere whose radius is about 0.4 of its atom's shortest bond.", "A label such as Am1 counts that element's sites, in the structure's order.", "The values with spin–orbit coupling rest on a further run, with no atom moved and the spins started along c. All the others leave it out.", "Nearly all the compounds of Am from which the hull is built are copies of like elements' compounds, so a missing competing phase is likelier than usual.", "A partly filled 5f shell has several states in r²SCAN, and a calculation can end in one that is up to 0.1 eV per atom above the lowest, with another gap and another ranking of the magnetic orders. An order of the 5f electrons can distort a crystal far more here than it really does: in our tests it strained a cubic one by 3.5%. In our tests against measurement, r²SCAN bound trivalent americium too weakly, by about 0.8 eV for each Am atom, and tetravalent by 0.4. So it can make americium divalent where it really isn't.", "The moments on americium are the spins alone, without the orbital moment, which opposes the spin and is usually as large or larger. The real moments on americium, and their order, may be quite different, or they may vanish.", "r²SCAN puts the filled 5f levels of americium too high and the empty ones too low, so the real gap may be much wider than r²SCAN's, as it was by 1.5 to 2 eV in our tests of three dioxides.", "With spin–orbit coupling a gap in r²SCAN is usually too narrow, so it needn't be nearer the real one than the gap without."], "caution": "Some of these results are doubtful; see the notes after them.", "structure": {"cell": {"a": 6.006, "b": 7.135, "c": 10.427, "alpha": 89.96, "beta": 89.32, "gamma": 90}, "sites": [["Na", "2i", 0.2409, 0.0798, 0.2427], ["Na", "2i", 0.246, 0.3737, 0.5846], ["Na", "2i", 0.249, 0.6294, 0.9179], ["Na", "2i", 0.2541, 0.521, 0.2452], ["Am", "2i", 0.2467, 0.1371, 0.9082], ["Am", "2i", 0.2514, 0.8545, 0.575], ["F", "2i", 0.0052, 0.6375, 0.1062], ["F", "2i", 0.0123, 0.8852, 0.9163], ["F", "2i", 0.0514, 0.6781, 0.7043], ["F", "2i", 0.0875, 0.1004, 0.713], ["F", "2i", 0.1429, 0.1114, 0.4605], ["F", "2i", 0.1527, 0.6326, 0.4423], ["F", "2i", 0.3493, 0.3214, 0.0683], ["F", "2i", 0.3707, 0.9016, 0.0697], ["F", "2i", 0.3896, 0.8857, 0.7815], ["F", "2i", 0.4036, 0.3674, 0.8027], ["F", "2i", 0.4786, 0.8947, 0.403], ["F", "2i", 0.4971, 0.6361, 0.6084]], "relaxed_in": "r²SCAN", "starting_structure": "a guess, made by putting other elements into another crystal's structure, with its cell estimated from like compounds, by learned potentials and a fit to DFT's volumes"}, "values": {"magnetic_order": "ferromagnetic", "kind_of_order_is_decided_in_this_method": false, "net_moment_μB_per_formula_unit": 5.0, "magnetisation_T": 0.52, "site_moments_μB": {"Am1": 4.55, "Am2": 4.54}, "with_spin_orbit": {"sizes_of_spin_moments_μB": {"Am": 4.34}, "net_spin_moment_μB_per_formula_unit": 4.82}, "without_it_on_the_same_k_points": {"sizes_of_spin_moments_μB": {"Am": 4.54}, "net_spin_moment_μB_per_formula_unit": 5.0}, "list_of_orders_from_another_structure_or_filling": [{"order": "spins opposed in 1/3 of the Am–Am pairs at 4.04 Å, 1/3 at 6.12 Å and all at 7.26 Å", "energy_meV_per_magnetic_atom": -115}, {"order": "spins opposed in 1/3 of the Am–Am pairs at 4.04 Å, 2/3 at 6.12 Å and all at 7.26 Å", "energy_meV_per_magnetic_atom": -115}, {"order": "spins opposed in 1/3 of the Am–Am pairs at 4.04 Å, 1/3 at 6.12 Å and 2/3 at 7.26 Å", "energy_meV_per_magnetic_atom": -115}, {"order": "spins opposed in 2/3 of the Am–Am pairs at 4.04 Å, 1/3 at 6.12 Å and none at 7.26 Å", "energy_meV_per_magnetic_atom": -115}, {"order": "parallel spins", "energy_meV_per_magnetic_atom": 0}, {"order": "spins opposed in all of the Am–Am pairs at 4.04 Å, none at 6.12 Å and all at 7.26 Å", "energy_meV_per_magnetic_atom": 33}]}, "ground_state": {"method": "r²SCAN", "program": "dft", "energy_above_hull_meV_per_atom": 0}, "notes_on_the_results": {"notes": ["Opposed spins lay about as low or lower in the rougher runs, and that order may not have been relaxed in the structure by which parallel spins then gained, so the kind of order isn't decided.", "By their coarse meshes of k-points, the list's energies can be several meV off.", "The crystal's relaxation began in space group P-3 with 18 atoms in the primitive cell, and didn't keep that symmetry.", "This is the lowest state found from 13 collinear starts. The list's distances and energies, per Am, are from rougher runs with fewer k-points, on the structure to which parallel spins first relaxed. With the two compared states relaxed and with the full k-points, the best other state lies 1.9 meV per Am higher. The list leaves out further states, from −114 up. In the list, the states at 0 and +33 are metals.", "Parallel spins gain 201 meV per Am on leaving the crystal's symmetry, under which the electrons share a degenerate level's orbitals equally. That comes from filling some of those orbitals rather than others, together with the distortion, and mostly from the filling if the atoms hardly move.", "Spin–orbit coupling, which the search of orders leaves out, splits an f shell's levels by itself, so the real crystal may gain nothing by distorting.", "The list is from before parallel spins gained 201 meV per Am, so its differences hold much of that gain, and aren't couplings of the spins.", "The ground state's band edges weren't searched for again with spin–orbit coupling, so its gap with that may be too wide."]}}